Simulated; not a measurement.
{"series": "added Br, on bare Au(100)", "what_changes": "the coverage", "about": "These values are gathered from the members' own records, and the series may have further members that aren't given here. A pair of members is compared in the methods that have both. The methods disagree on it if two put it in opposite orders, each by more than any stated margin, and it's otherwise too close to tell if one is within that margin. Signs are counted likewise. A percentage is null where the mean size is within the margin. Agreement between methods doesn't show that they're right.", "quantities": [{"quantity": "the mean energy of 1/2 Br₂(g) → Br(surface), in eV", "methods_and_checks": ["r²SCAN+rVV10, on the lowest structures that a search on learned potentials and DFT's relaxations found. A mean or a change counts from the starting surface. RPBE and rev-vdW-DF2 are single points on the r²SCAN+rVV10 structures and lattice, and of those only rev-vdW-DF2 has dispersion. The cell keeps the untreated lattice, so a modified layer can be strained. Energies have no zero-point, thermal or spin–orbit terms, and none is a barrier. Against measurements, r²SCAN+rVV10 overbound atoms on metals by a mean 12% of their bonds (28% for halogens), where RPBE erred by 5%, and its shifts of levels were off by 38%. Both missed our marks."], "members": [{"member": "0.7 per nm², or 1/16 for each (1×1) cell of the unreconstructed face", "note": "The added atoms lie on the surface, and break none of its back bonds.", "r²SCAN+rVV10": -1.54, "RPBE": -0.81, "rev-vdW-DF2": -1.27}, {"member": "3.0 per nm², or 1/4 for each (1×1) cell of the unreconstructed face", "note": "The added atoms lie on the surface, and break none of its back bonds.", "r²SCAN+rVV10": -1.57, "RPBE": -0.77, "rev-vdW-DF2": -1.28}, {"member": "5.9 per nm², or 1/2 for each (1×1) cell of the unreconstructed face", "note": "The added atoms lie on the surface, and break none of its back bonds.", "r²SCAN+rVV10": -1.48, "RPBE": -0.7, "rev-vdW-DF2": -1.23}, {"member": "8.9 per nm², or 3/4 for each (1×1) cell of the unreconstructed face", "note": "Back bonds broken in the cell: 14. Added atoms that lie beneath a neighbour: 2. Atoms other than H, N, O, S and halogens that lie over 1.2 Å from the starting places that they best match: 2 Au (up to 4.0 Å; 2 lifted by over 1.5 Å, and at most 3.7).", "r²SCAN+rVV10": -1.12, "RPBE": -0.46, "rev-vdW-DF2": -0.92}, {"member": "11.9 per nm², or 1 for each (1×1) cell of the unreconstructed face", "note": "Back bonds broken in the cell: 26. Added atoms that lie beneath a neighbour: 2. Atoms other than H, N, O, S and halogens that lie over 1.2 Å from the starting places that they best match: 4 Au (up to 7.9 Å; 4 lifted by over 1.5 Å, and at most 5.6). New bonds among the surface's own atoms: 3 Au–Au.", "r²SCAN+rVV10": -0.93, "RPBE": -0.38, "rev-vdW-DF2": -0.77}, {"member": "17.8 per nm², or 3/2 for each (1×1) cell of the unreconstructed face", "note": "Back bonds broken in the cell: 47. Added atoms that lie beneath a neighbour: 9. Atoms other than H, N, O, S and halogens that lie over 1.2 Å from the starting places that they best match: 7 Au (up to 6.8 Å; 7 lifted by over 1.5 Å, and at most 6.4). New bonds among the surface's own atoms: 1 Au–Au.", "r²SCAN+rVV10": -0.75, "RPBE": -0.31, "rev-vdW-DF2": -0.63}], "agreement": {"margin": 0.03, "all methods": {"on_each_member's_sign": {"agree": 6, "disagree": 0}, "on_each_pair's_order": {"agree": 14, "disagree": 0, "too_close_to_tell": 1}}, "RPBE against r²SCAN+rVV10": {"on_each_member's_sign": {"agree": 6, "disagree": 0}, "on_each_pair's_order": {"agree": 14, "disagree": 0, "too_close_to_tell": 1}, "mean_difference": 0.66, "mean_absolute_difference_as_percent_of_the_mean_size": 53.6, "mean_absolute_difference_in_changes_between_members_as_percent_of_their_mean_size": 40.7}, "rev-vdW-DF2 against r²SCAN+rVV10": {"on_each_member's_sign": {"agree": 6, "disagree": 0}, "on_each_pair's_order": {"agree": 14, "disagree": 0, "too_close_to_tell": 1}, "mean_difference": 0.215, "mean_absolute_difference_as_percent_of_the_mean_size": 17.5, "mean_absolute_difference_in_changes_between_members_as_percent_of_their_mean_size": 19.6}}}, {"quantity": "the change of the work function, in eV", "methods_and_checks": [{"for": ["0.7 per nm², or 1/16 for each (1×1) cell of the unreconstructed face", "3.0 per nm², or 1/4 for each (1×1) cell of the unreconstructed face", "5.9 per nm², or 1/2 for each (1×1) cell of the unreconstructed face"], "about": "r²SCAN+rVV10, on the lowest structures that a search on learned potentials and DFT's relaxations found. A mean or a change counts from the starting surface. RPBE and rev-vdW-DF2 are single points on the r²SCAN+rVV10 structures and lattice, and of those only rev-vdW-DF2 has dispersion. The cell keeps the untreated lattice, so a modified layer can be strained. Energies have no zero-point, thermal or spin–orbit terms, and none is a barrier. Against measurements, r²SCAN+rVV10 overbound atoms on metals by a mean 12% of their bonds (28% for halogens), where RPBE erred by 5%, and its shifts of levels were off by 38%. Both missed our marks."}, {"for": ["8.9 per nm², or 3/4 for each (1×1) cell of the unreconstructed face", "11.9 per nm², or 1 for each (1×1) cell of the unreconstructed face", "17.8 per nm², or 3/2 for each (1×1) cell of the unreconstructed face"], "about": "r²SCAN+rVV10, on the lowest structures that a search on learned potentials and DFT's relaxations found. A mean or a change counts from the starting surface. RPBE and rev-vdW-DF2 are single points on the r²SCAN+rVV10 structures and lattice, and of those only rev-vdW-DF2 has dispersion. The cell keeps the untreated lattice, so a modified layer can be strained. Energies have no zero-point, thermal or spin–orbit terms, and none is a barrier. Against measurements, r²SCAN+rVV10 overbound atoms on metals by a mean 12% of their bonds (28% for halogens), where RPBE erred by 5%, and its shifts of levels were off by 38%. Both missed our marks. A rebuilt layer's shift of levels depends on the structure that its search ended in, which all the methods share. In 76 such layers a second search moved it by a mean 22% (0.24 eV) in r²SCAN+rVV10, and by up to 2 eV, with a change of sign. It moved 78 plain overlayers' shifts by a mean 4%, and seven of those by 0.05 to 0.5 eV."}], "members": [{"member": "0.7 per nm², or 1/16 for each (1×1) cell of the unreconstructed face", "r²SCAN+rVV10": 0.17, "RPBE": 0.17, "rev-vdW-DF2": 0.13}, {"member": "3.0 per nm², or 1/4 for each (1×1) cell of the unreconstructed face", "r²SCAN+rVV10": 0.49, "RPBE": 0.47, "rev-vdW-DF2": 0.35}, {"member": "5.9 per nm², or 1/2 for each (1×1) cell of the unreconstructed face", "r²SCAN+rVV10": 0.82, "RPBE": 0.78, "rev-vdW-DF2": 0.6}, {"member": "8.9 per nm², or 3/4 for each (1×1) cell of the unreconstructed face", "r²SCAN+rVV10": 1.06, "RPBE": 1.02, "rev-vdW-DF2": 0.83}, {"member": "11.9 per nm², or 1 for each (1×1) cell of the unreconstructed face", "r²SCAN+rVV10": 0.79, "RPBE": 0.8, "rev-vdW-DF2": 0.6}, {"member": "17.8 per nm², or 3/2 for each (1×1) cell of the unreconstructed face", "r²SCAN+rVV10": 0.96, "RPBE": 0.93, "rev-vdW-DF2": 0.74}], "agreement": {"margin": 0.03, "all methods": {"on_each_member's_sign": {"agree": 6, "disagree": 0}, "on_each_pair's_order": {"agree": 14, "disagree": 0, "too_close_to_tell": 1}}, "RPBE against r²SCAN+rVV10": {"on_each_member's_sign": {"agree": 6, "disagree": 0}, "on_each_pair's_order": {"agree": 14, "disagree": 0, "too_close_to_tell": 1}, "mean_difference": -0.02, "mean_absolute_difference_as_percent_of_the_mean_size": 3.3, "mean_absolute_difference_in_changes_between_members_as_percent_of_their_mean_size": 6.5}, "rev-vdW-DF2 against r²SCAN+rVV10": {"on_each_member's_sign": {"agree": 6, "disagree": 0}, "on_each_pair's_order": {"agree": 14, "disagree": 0, "too_close_to_tell": 1}, "mean_difference": -0.173, "mean_absolute_difference_as_percent_of_the_mean_size": 24.2, "mean_absolute_difference_in_changes_between_members_as_percent_of_their_mean_size": 20.7}}}, {"quantity": "the energy to take off Au(g), in eV", "methods_and_checks": ["r²SCAN+rVV10. Each value is one local removal from the lowest structure that a search found, with ligands from within 5 Å. What stays behind was only relaxed, so a value is an upper bound, and can jump by several eV between members with the atom that was within reach and how well its hole heals. All the methods share those structures, so their agreement doesn't make such a jump a trend in etching. None has been checked against a measurement. RPBE and rev-vdW-DF2 are single points on the r²SCAN+rVV10 structures and lattice, and of those only rev-vdW-DF2 has dispersion. The cell keeps the untreated lattice, so a modified layer can be strained. Energies have no zero-point, thermal or spin–orbit terms, and none is a barrier."], "members": [{"member": "0.7 per nm², or 1/16 for each (1×1) cell of the unreconstructed face", "note": "Bonds cut: 7 Au–Au and 1 Au–Br.", "r²SCAN+rVV10": 4.14, "RPBE": 2.66, "rev-vdW-DF2": 3.67}, {"member": "3.0 per nm², or 1/4 for each (1×1) cell of the unreconstructed face", "note": "Bonds cut: 7 Au–Au and 1 Au–Br.", "r²SCAN+rVV10": 4.16, "RPBE": 2.52, "rev-vdW-DF2": 3.62}, {"member": "5.9 per nm², or 1/2 for each (1×1) cell of the unreconstructed face", "note": "Bonds cut: 8 Au–Au and 1 Au–Br.", "r²SCAN+rVV10": 4.12, "RPBE": 2.64, "rev-vdW-DF2": 3.66}], "agreement": {"margin": 0.03, "all methods": {"on_each_member's_sign": {"agree": 3, "disagree": 0}, "on_each_pair's_order": {"agree": 0, "disagree": 1, "too_close_to_tell": 2}}, "RPBE against r²SCAN+rVV10": {"on_each_member's_sign": {"agree": 3, "disagree": 0}, "on_each_pair's_order": {"agree": 0, "disagree": 1, "too_close_to_tell": 2}, "mean_difference": -1.53, "mean_absolute_difference_as_percent_of_the_mean_size": 37.0, "mean_absolute_difference_in_changes_between_members_as_percent_of_their_mean_size": null}, "rev-vdW-DF2 against r²SCAN+rVV10": {"on_each_member's_sign": {"agree": 3, "disagree": 0}, "on_each_pair's_order": {"agree": 0, "disagree": 1, "too_close_to_tell": 2}, "mean_difference": -0.49, "mean_absolute_difference_as_percent_of_the_mean_size": 11.8, "mean_absolute_difference_in_changes_between_members_as_percent_of_their_mean_size": null}}}, {"quantity": "the energy to take off AuBr(g), in eV", "methods_and_checks": ["r²SCAN+rVV10. Each value is one local removal from the lowest structure that a search found, with ligands from within 5 Å. What stays behind was only relaxed, so a value is an upper bound, and can jump by several eV between members with the atom that was within reach and how well its hole heals. All the methods share those structures, so their agreement doesn't make such a jump a trend in etching. None has been checked against a measurement. RPBE and rev-vdW-DF2 are single points on the r²SCAN+rVV10 structures and lattice, and of those only rev-vdW-DF2 has dispersion. The cell keeps the untreated lattice, so a modified layer can be strained. Energies have no zero-point, thermal or spin–orbit terms, and none is a barrier."], "members": [{"member": "0.7 per nm², or 1/16 for each (1×1) cell of the unreconstructed face", "note": "Bonds cut: 8 Au–Au and 2 Au–Br. It had none of its 1 ligand, and took 1 from other atoms.", "r²SCAN+rVV10": 4.02, "RPBE": 2.2, "rev-vdW-DF2": 3.47}, {"member": "3.0 per nm², or 1/4 for each (1×1) cell of the unreconstructed face", "note": "Bonds cut: 7 Au–Au and 1 Au–Br. It had 1 of its 1 ligand already.", "r²SCAN+rVV10": 3.96, "RPBE": 1.81, "rev-vdW-DF2": 3.34}, {"member": "5.9 per nm², or 1/2 for each (1×1) cell of the unreconstructed face", "note": "Bonds cut: 8 Au–Au and 1 Au–Br. It had 1 of its 1 ligand already.", "r²SCAN+rVV10": 3.72, "RPBE": 1.62, "rev-vdW-DF2": 3.19}, {"member": "8.9 per nm², or 3/4 for each (1×1) cell of the unreconstructed face", "note": "Bonds cut: 7 Au–Au and 1 Au–Br. It had 1 of its 1 ligand already.", "r²SCAN+rVV10": 2.89, "RPBE": 0.83, "rev-vdW-DF2": 2.43}, {"member": "11.9 per nm², or 1 for each (1×1) cell of the unreconstructed face", "note": "Bonds cut: 1 Au–Au and 4 Au–Br. It had 1 of its 1 ligand, but by the net change it left 1 of those behind, and took 1 from other atoms.", "r²SCAN+rVV10": 2.75, "RPBE": 1.04, "rev-vdW-DF2": 2.34}, {"member": "17.8 per nm², or 3/2 for each (1×1) cell of the unreconstructed face", "note": "Bonds cut: 3 Au–Br. It had 1 of its 1 ligand already.", "r²SCAN+rVV10": 2.51, "RPBE": 1.17, "rev-vdW-DF2": 2.09}], "agreement": {"margin": 0.03, "all methods": {"on_each_member's_sign": {"agree": 6, "disagree": 0}, "on_each_pair's_order": {"agree": 12, "disagree": 3}}, "RPBE against r²SCAN+rVV10": {"on_each_member's_sign": {"agree": 6, "disagree": 0}, "on_each_pair's_order": {"agree": 12, "disagree": 3}, "mean_difference": -1.86, "mean_absolute_difference_as_percent_of_the_mean_size": 56.3, "mean_absolute_difference_in_changes_between_members_as_percent_of_their_mean_size": 45.5}, "rev-vdW-DF2 against r²SCAN+rVV10": {"on_each_member's_sign": {"agree": 6, "disagree": 0}, "on_each_pair's_order": {"agree": 15, "disagree": 0}, "mean_difference": -0.498, "mean_absolute_difference_as_percent_of_the_mean_size": 15.1, "mean_absolute_difference_in_changes_between_members_as_percent_of_their_mean_size": 12.6}}}, {"quantity": "the energy to take off AuBr₃(g), in eV", "methods_and_checks": ["r²SCAN+rVV10. Each value is one local removal from the lowest structure that a search found, with ligands from within 5 Å. What stays behind was only relaxed, so a value is an upper bound, and can jump by several eV between members with the atom that was within reach and how well its hole heals. All the methods share those structures, so their agreement doesn't make such a jump a trend in etching. None has been checked against a measurement. RPBE and rev-vdW-DF2 are single points on the r²SCAN+rVV10 structures and lattice, and of those only rev-vdW-DF2 has dispersion. The cell keeps the untreated lattice, so a modified layer can be strained. Energies have no zero-point, thermal or spin–orbit terms, and none is a barrier."], "members": [{"member": "5.9 per nm², or 1/2 for each (1×1) cell of the unreconstructed face", "note": "Bonds cut: 8 Au–Au and 5 Au–Br. It had 1 of its 3 ligands, and took 2 from other atoms.", "r²SCAN+rVV10": 5.19, "RPBE": 2.11, "rev-vdW-DF2": 4.43}, {"member": "8.9 per nm², or 3/4 for each (1×1) cell of the unreconstructed face", "note": "Bonds cut: 2 Au–Br. It had 3 of its 3 ligands already.", "r²SCAN+rVV10": 2.4, "RPBE": 0.41, "rev-vdW-DF2": 2.03}, {"member": "11.9 per nm², or 1 for each (1×1) cell of the unreconstructed face", "note": "Bonds cut: 3 Au–Br. It had 3 of its 3 ligands, but by the net change it left 1 of those behind, and took 1 from other atoms.", "r²SCAN+rVV10": 2.01, "RPBE": 0.49, "rev-vdW-DF2": 1.75}, {"member": "17.8 per nm², or 3/2 for each (1×1) cell of the unreconstructed face", "note": "Bonds cut: 3 Au–Br. It had 3 of its 3 ligands, but by the net change it left 1 of those behind, and took 1 from other atoms.", "r²SCAN+rVV10": 1.95, "RPBE": 0.9, "rev-vdW-DF2": 1.73}], "agreement": {"margin": 0.03, "all methods": {"on_each_member's_sign": {"agree": 4, "disagree": 0}, "on_each_pair's_order": {"agree": 3, "disagree": 3}}, "RPBE against r²SCAN+rVV10": {"on_each_member's_sign": {"agree": 4, "disagree": 0}, "on_each_pair's_order": {"agree": 3, "disagree": 3}, "mean_difference": -1.91, "mean_absolute_difference_as_percent_of_the_mean_size": 66.1, "mean_absolute_difference_in_changes_between_members_as_percent_of_their_mean_size": 64.9}, "rev-vdW-DF2 against r²SCAN+rVV10": {"on_each_member's_sign": {"agree": 4, "disagree": 0}, "on_each_pair's_order": {"agree": 5, "disagree": 0, "too_close_to_tell": 1}, "mean_difference": -0.403, "mean_absolute_difference_as_percent_of_the_mean_size": 13.9, "mean_absolute_difference_in_changes_between_members_as_percent_of_their_mean_size": 17.1}}}, {"quantity": "the energy to take off AuBr₂(g), in eV", "methods_and_checks": ["r²SCAN+rVV10. Each value is one local removal from the lowest structure that a search found, with ligands from within 5 Å. What stays behind was only relaxed, so a value is an upper bound, and can jump by several eV between members with the atom that was within reach and how well its hole heals. All the methods share those structures, so their agreement doesn't make such a jump a trend in etching. None has been checked against a measurement. RPBE and rev-vdW-DF2 are single points on the r²SCAN+rVV10 structures and lattice, and of those only rev-vdW-DF2 has dispersion. The cell keeps the untreated lattice, so a modified layer can be strained. Energies have no zero-point, thermal or spin–orbit terms, and none is a barrier."], "members": [{"member": "8.9 per nm², or 3/4 for each (1×1) cell of the unreconstructed face", "note": "Bonds cut: 2 Au–Br. It had 2 of its 2 ligands already.", "r²SCAN+rVV10": 1.97, "RPBE": 0.61, "rev-vdW-DF2": 1.64}, {"member": "11.9 per nm², or 1 for each (1×1) cell of the unreconstructed face", "note": "Bonds cut: 2 Au–Br. It had 2 of its 2 ligands already.", "r²SCAN+rVV10": 1.62, "RPBE": 0.53, "rev-vdW-DF2": 1.4}, {"member": "17.8 per nm², or 3/2 for each (1×1) cell of the unreconstructed face", "note": "Bonds cut: 2 Au–Br. It had 2 of its 2 ligands already.", "r²SCAN+rVV10": 1.64, "RPBE": 0.33, "rev-vdW-DF2": 1.29}], "agreement": {"margin": 0.03, "all methods": {"on_each_member's_sign": {"agree": 3, "disagree": 0}, "on_each_pair's_order": {"agree": 2, "disagree": 0, "too_close_to_tell": 1}}, "RPBE against r²SCAN+rVV10": {"on_each_member's_sign": {"agree": 3, "disagree": 0}, "on_each_pair's_order": {"agree": 2, "disagree": 0, "too_close_to_tell": 1}, "mean_difference": -1.25, "mean_absolute_difference_as_percent_of_the_mean_size": 71.9, "mean_absolute_difference_in_changes_between_members_as_percent_of_their_mean_size": 77.1}, "rev-vdW-DF2 against r²SCAN+rVV10": {"on_each_member's_sign": {"agree": 3, "disagree": 0}, "on_each_pair's_order": {"agree": 2, "disagree": 0, "too_close_to_tell": 1}, "mean_difference": -0.3, "mean_absolute_difference_as_percent_of_the_mean_size": 17.2, "mean_absolute_difference_in_changes_between_members_as_percent_of_their_mean_size": 37.1}}}]}